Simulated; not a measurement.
{"formula": "VFeCo2", "space_group": "R-3m", "property": "Bader charges", "method": {"name": "r²SCAN, with Bader's analysis of the density", "program": "our DFT code", "known_error": "In our tests on over 100 crystals, our DFT code's and VASP's mean charges of an element differed by 0.01 e in the median, and by about 0.3 e at most, in perchlorates, where our DFT code's match a calculation with all the electrons."}, "notes": ["Sites are numbered by element in the order of the structure's list, and are given only where an element's atoms differ by 0.05 e or more.", "A Bader charge is not an oxidation state: in a salt it's usually smaller, and in an alloy it also counts how the atoms share the space.", "Our own script averages the atoms' charges, and gives any maximum of the density on a bond between two like atoms of a non-metal or metalloid to those atoms.", "Electrons between the atoms, as in an electride, count as an atom's unless the density has a maximum there.", "The remaining notes are on the crystal's structure and ground state.", "r²SCAN puts the magnetic metals Cr, Fe and Co too low in energy beside many of their compounds, so one that has been made can seem unstable, most of all where that element is among its competing phases.", "r²SCAN can give a metal moments that are too large, or that the real one lacks, and can choose the wrong order."], "structure": {"cell": {"a": 5.016, "c": 18.681}, "sites": [["V", "3a", 0, 0, 0], ["V", "6c", 0, 0, 0.2149], ["Fe", "9e", 0.5, 0, 0], ["Co", "18h", 0.1637, 0.8363, 0.5555]], "relaxed_in": "r²SCAN", "starting_structure": "a guess, made by putting other elements into another crystal's structure, and relaxing or resizing it with learned potentials"}, "values": {"mean_charges_e": {"V": 1.03, "Fe": -0.17, "Co": -0.43}, "charges_of_unlike_sites_e": {"V1": 0.97, "V2": 1.06}, "mean_basin_volumes_Å3": {"V": 9.4, "Fe": 11.9, "Co": 11.9}}, "ground_state": {"method": "r²SCAN", "program": "our DFT code", "energy_above_hull_meV_per_atom": 176, "magnetic_order": "ferrimagnetic"}, "run_times": {"this_property": ["Our DFT code, r²SCAN single point with Bader charges (12 atoms, 700 k-points, spin-polarised): 57 s on 16 vCPUs (Intel Xeon)."]}}